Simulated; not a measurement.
{"formula": "CsYTe4", "space_group": "P4/nbm", "property": "band gap under pressure", "method": {"name": "r²SCAN+rVV10, from cells of slightly less and more volume with the shape and atoms relaxed, at 0 K", "program": "dft", "known_error": "In our tests of r²SCAN on nine mostly stiff crystals without moments, the gap's dE/d ln V was on average 1.0 eV from the measured one and its dE/dP 7 meV per GPa, though a soft crystal's error per GPa can be many times that."}, "notes": ["The slopes leave out spin–orbit coupling, which can change them."], "caution": "Some of these results are doubtful; see the notes after them.", "structure": {"origin_choice": 2, "cell": {"a": 6.856, "c": 9.4}, "sites": [["Cs", "2a", 0.25, 0.25, 0], ["Y", "2b", 0.25, 0.25, 0.5], ["Te", "8m", 0.1055, 0.8945, 0.3063]], "relaxed_in": "r²SCAN+rVV10", "starting_structure": "a calculated one, made by putting other elements into a structure from the Materials Project or the Crystallography Open Database and relaxing it with the learned potential PET-OMat"}, "values": {"gap_slope_with_pressure_meV_per_GPa": -26.4, "gap_slope_with_log_volume_eV": 0.78, "least_direct_gap_slope_with_log_volume_eV": 1.28, "hydrostatic_bulk_modulus_GPa": 29.7}, "ground_state": {"method": "r²SCAN+rVV10", "program": "dft", "energy_above_hull_meV_per_atom": 0, "band_gap_eV": 0.35, "band_gap_with_spin_orbit_eV": 0.32, "magnetic_order": "none"}, "notes_on_the_results": {"notes": ["With 1% less and more volume (steps of 0.01 in ln V), and the shape and atoms relaxed, the pressure changes by +0.31 and −0.29 GPa, which is a bulk modulus of 29.7 GPa. Each 1% of volume changes a by 0.23% and c by 0.53%.", "The r²SCAN+rVV10 gap changes by −8 meV when squeezed and by +8 meV when stretched, so dE/d ln V is 0.78 eV and dE/dP is −26.4 meV per GPa.", "The least direct gap changes by −13 meV when squeezed and by +13 meV when stretched, so its dE/d ln V is 1.28 eV and its dE/dP is −43.2 meV per GPa.", "A slope of under 1 eV in the volume is within the method's error, so even its sign is unsure.", "The remaining notes are on the crystal's structure and ground state.", "In r²SCAN+rVV10, a gap as narrow as this crystal's is often half the real one, or less."]}, "run_times": {"this_property": ["r²SCAN+rVV10 relaxation in a fixed cell, 5 runs (12 atoms, 96 k-points): from 9 s (3 steps) to 44 s (5 steps) on 16 vCPUs (Intel Xeon), summing to 86 s.", "r²SCAN+rVV10 single point with band energies, 3 runs (12 atoms, 64 k-points, bands at 48 k-points): 8 to 12 s each on 16 vCPUs (Intel Xeon), summing to 30 s.", "Together these used 31 vCPU-minutes."]}}